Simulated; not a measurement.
{"title": "Cl* + H* → HCl(g), at the two atoms of one dimer (Ge–Cl and Si–H) on Ge(001)-2×1", "sort": "recombinative desorption", "process": "epitaxy on Ge from the vapour, or its doping, pretreatment or contamination", "equation": "Cl* + H* → HCl(g)", "surface": "Ge(001)-2×1: rows of dimers, eight to a cell. It is clean but for the reacting site. The site is the two atoms of one dimer (Ge and Si), of which the first bears Cl and the second H. In the equation, * marks a group on the surface.", "series": [{"series": "recombinative desorption, as the site's atoms change (reaction: Cl* + H* → HCl(g); crystal: Ge; face: (001)-2×1; cover of the other sites: none; site: the two atoms of one dimer)", "what_changes": "the site's atoms", "here": "at the two atoms of one dimer (Ge–Cl and Si–H)"}, {"series": "recombinative desorption, as the reaction changes (crystal: Ge; face: (001)-2×1; cover of the other sites: none; site: the two atoms of one dimer; site's atoms: Ge and Si)", "what_changes": "the reaction", "here": "Cl* + H* → HCl(g), at the two atoms of one dimer (Ge–Cl and Si–H)"}, {"series": "recombinative desorption, as the cover of the other sites changes (reaction: Cl* + H* → HCl(g); crystal: Ge; face: (001)-2×1; at the two atoms of one dimer (Ge–Cl and Si–H))", "what_changes": "the cover of the other sites", "here": "none"}, {"series": "recombinative desorption, as the site changes (reaction: Cl* + H* → HCl(g); crystal: Ge; face: (001)-2×1; cover of the other sites: none; site's atoms: Ge and Si)", "what_changes": "the site", "here": "at the two atoms of one dimer (Ge–Cl and Si–H)"}], "method": {"slab": "The slab has 7 atomic layers, and was built at the bulk's r²SCAN+rVV10 lattice constants. Its lowest two layers are held, as is the underside's ending of H. The top's reconstruction and cover were chosen, and weren't tested against others. For this record DFT relaxed all but the 64 held atoms of the slab's 146 (Ge₁₁₁SiH₃₃Cl), in a periodic cell of 16.00 by 16.00 Å at 90° (2.56 nm²) that is 25 Å high.", "dft": "Plane-wave PAW DFT in our DFT code, with a cutoff of 510 eV (around which the plane waves fade out), the single k-point (0.25, 0.25), Gaussian smearing of 0.02 eV and a dipole correction. Each gas is one molecule in a box, at the same cutoff. Structures were converged on r²SCAN+rVV10's own forces, to 0.03 eV/Å unless a doubt says otherwise, by our optimiser, in which a learned potential only chooses the next point. Each energy is then a single point with a search for lower electronic states, magnetic ones included. The values in HSE06-D3(BJ), rev-vdW-DF2 and RPBE are such single points on r²SCAN+rVV10's structures, and not those methods' own minima or saddles. RPBE has no dispersion term, so can put a state that dispersion binds, as it does a large adsorbed molecule, far too high.", "search": "Paths were searched with the potential PET-MAD (PET-MAD-S 1.6, learned from r²SCAN without spin), with D3(BJ) added. From 3 choices of reacting atoms it relaxed 189 poses with the bonds half made, tried to climb from 3 of them to saddles, and drove the bonds from 20 other starts, and found 18 paths, repeats included. 3 of the lowest paths were then tried in DFT. The record gives one that runs downhill from the gas if there is one, and otherwise the lowest, preferring those without side reactions. Each saddle has a negative curvature in DFT, and was followed down on both sides. A lower path, or another reaction altogether, may exist.", "zero_point_terms": "They are harmonic, from the vibrations of 8 atoms at and around the reacting bonds, with all the others held. Each is for r²SCAN+rVV10's own states, and needn't suit a method whose value is between others. "}, "known_errors": ["This sort of step missed our check against measurements. Against 6 measured barriers to the desorption of H₂ from Si, Ge and diamond, and of HCl and HBr from Ge, with zero-point terms added and the lowest of our mechanisms for each, r²SCAN+rVV10 was off by 0.33 eV on average (15% of their mean size), and too high in 4. On the same structures the error was 0.34 eV (15%) in HSE06-D3(BJ), 0.43 eV (19%) in rev-vdW-DF2, 0.49 eV (21%) in RPBE. Of 8 differences over 0.3 eV between those cases, r²SCAN+rVV10 had the right sign in 8, and was off by 0.63 eV (39%) on average. Most of the references rest on desorption peaks with an assumed prefactor, and are uncertain by about 15%. The largest misses, on diamond, are each for one mechanism. ", "In 94 random steps of this kind, a second search with two to four times the tries found a path more than 0.1 eV lower, or one with no barrier, in 6, where barriers averaged 1.0 eV. Six slower ones hadn't ended, and neither search can find a mechanism that wasn't among its routes.", "On our structures, mostly of non-metals, VASP's single points repeated 133 of r²SCAN+rVV10's barriers to 0.008 eV on average (1% of their mean size), and 159 reaction energies to 0.012 eV (1%). A finer k-mesh moved such values by under 0.01 eV on average (under 1%), and by 0.17 eV at most.", "Energies are electronic ones, extrapolated to no smearing, with no zero-point, thermal or entropy terms and no spin–orbit coupling. They hold for this slab and coverage, and the slab's size wasn't varied for this case."], "doubts": ["Some of these results are doubtful; see the notes after them."], "reacting_bonds": {"site_and_mechanism": "the two groups join and leave", "bonds_to_form": ["Cl146–H145"], "bonds_to_break": ["Si12–H145"], "pairs_that_the_search_drew_together": ["Si12–Cl146"], "bonds_free_to_break_or_stay": ["Ge11–Cl146"]}, "outcome": "Two saddles were found on the path. The path's largest rise is from the surface before the step to the products apart.", "values": [{"quantity": "barrier", "definition": "The energy of saddle 2 less that of the surface before the step. It's the path's largest rise from a minimum to a later saddle.", "eV": {"r²SCAN+rVV10": 2.11, "HSE06-D3(BJ)": 2.03, "rev-vdW-DF2": 1.85, "RPBE": 1.83}, "agreement": "The slab's 3 methods with dispersion span 0.26 eV, or 12% of r²SCAN+rVV10's value.", "zero_point_term_to_add_eV": {"r²SCAN+rVV10": -0.04}}, {"quantity": "reverse barrier, out of an earlier well", "definition": "The energy of saddle 1 less that of intermediate 2. It's the largest such rise on the way back from the path's end. Intermediate 2 comes before the step's own change is complete, and from the path's end back to it the largest rise is only 0.05 eV in r²SCAN+rVV10.", "eV": {"r²SCAN+rVV10": 1.23, "HSE06-D3(BJ)": 1.24, "rev-vdW-DF2": 1.04, "RPBE": 1.13}, "agreement": "The slab's 3 methods with dispersion span 0.20 eV, or 16% of r²SCAN+rVV10's value.", "zero_point_term_to_add_eV": {"r²SCAN+rVV10": -0.01}}, {"quantity": "largest rise", "definition": "Each method's own largest rise from one state to a later one, between the reactants and the products, among the states that it calculated. In r²SCAN+rVV10 it's from the surface before the step to the products apart.", "eV": {"r²SCAN+rVV10": 2.3, "HSE06-D3(BJ)": 2.23, "rev-vdW-DF2": 1.95, "RPBE": 1.83}, "agreement": "The slab's 3 methods with dispersion span 0.35 eV, or 15% of r²SCAN+rVV10's value.", "zero_point_term_to_add_eV": {"r²SCAN+rVV10": -0.07}}, {"quantity": "reaction energy", "definition": "The energy of the products apart less that of the surface before the step. It's negative where the step releases energy. The surface after is the lowest of 3 relaxed forms.", "eV": {"r²SCAN+rVV10": 2.3, "HSE06-D3(BJ)": 2.23, "rev-vdW-DF2": 1.95, "RPBE": 1.65}, "agreement": "The slab's 3 methods with dispersion agree on the sign, and span 0.35 eV, or 15% of r²SCAN+rVV10's value. RPBE, without dispersion, has the same sign as r²SCAN+rVV10.", "zero_point_term_to_add_eV": {"r²SCAN+rVV10": -0.07}}, {"quantity": "reaction energy before anything leaves", "definition": "The energy of the path's end less that of the surface before the step.", "eV": {"r²SCAN+rVV10": 2.06, "HSE06-D3(BJ)": 1.97, "rev-vdW-DF2": 1.79, "RPBE": 1.79}, "agreement": "The slab's 3 methods with dispersion agree on the sign, and span 0.27 eV, or 13% of r²SCAN+rVV10's value. RPBE, without dispersion, has the same sign as r²SCAN+rVV10.", "zero_point_term_to_add_eV": {"r²SCAN+rVV10": -0.04}}, {"quantity": "desorption energy of what leaves", "definition": "The energy of the products apart less that of the path's end. It includes the surface's relaxation afterwards, and no barrier to it was searched for.", "eV": {"r²SCAN+rVV10": 0.24, "HSE06-D3(BJ)": 0.27, "rev-vdW-DF2": 0.17, "RPBE": -0.15}, "agreement": "The slab's 3 methods with dispersion agree on the sign, and span 0.10 eV, or 42% of r²SCAN+rVV10's value. RPBE, without dispersion, has the opposite sign to r²SCAN+rVV10.", "zero_point_term_to_add_eV": {"r²SCAN+rVV10": -0.03}}], "rate_constants": {"about": "log₁₀ of rates in s⁻¹ over one saddle at one site, by harmonic transition-state theory. Each takes its method's energies, and r²SCAN+rVV10's quantum vibrations of the atoms that the zero-point terms cover, with those under 50 cm⁻¹ raised to that. The spread is that of the methods with dispersion. It isn't the whole error, since tunnelling, other paths, anharmonic motion and the other atoms' entropy are left out. None is given where a barrier is too low for the theory, or from a molecule that the method binds by under 3kT. They haven't been checked against measurements, and aren't rates of growth or etching.", "tables": [{"of": "From the surface before the step over saddle 2. The products lie above this saddle, so the whole step can be far slower.", "rates": [{"celsius": 300, "log10_per_second": {"r²SCAN+rVV10": -4.1, "HSE06-D3(BJ)": -3.4, "rev-vdW-DF2": -1.8, "RPBE": -1.6}, "spread_in_decades": 2.3}, {"celsius": 400, "log10_per_second": {"r²SCAN+rVV10": -1.3, "HSE06-D3(BJ)": -0.7, "rev-vdW-DF2": 0.7, "RPBE": 0.8}, "spread_in_decades": 2.0}, {"celsius": 500, "log10_per_second": {"r²SCAN+rVV10": 0.8, "HSE06-D3(BJ)": 1.3, "rev-vdW-DF2": 2.5, "RPBE": 2.6}, "spread_in_decades": 1.7}]}, {"of": "Backwards from intermediate 2 over saddle 1. ", "rates": [{"celsius": 300, "log10_per_second": {"r²SCAN+rVV10": 1.9, "HSE06-D3(BJ)": 1.8, "rev-vdW-DF2": 3.5, "RPBE": 2.7}, "spread_in_decades": 1.7}, {"celsius": 400, "log10_per_second": {"r²SCAN+rVV10": 3.5, "HSE06-D3(BJ)": 3.4, "rev-vdW-DF2": 4.8, "RPBE": 4.2}, "spread_in_decades": 1.4}, {"celsius": 500, "log10_per_second": {"r²SCAN+rVV10": 4.7, "HSE06-D3(BJ)": 4.6, "rev-vdW-DF2": 5.9, "RPBE": 5.3}, "spread_in_decades": 1.3}]}]}, "notes": ["Where two minima follow each other on the path, the saddle between them wasn't located. They can differ in conformation or in bonding."], "states": {"about": "All of these are r²SCAN+rVV10's, unless a key names another method. An atom's number is its place in the cell, and a bonded neighbour is any atom within about 1.3 times the sum of the covalent radii, which at a saddle can be a mere contact. Energies count from the surface before the step, with any arriving gas far away. An imaginary wavenumber is from DFT's curvature along a direction that the optimiser's model gave, so its size is a lower limit. Stiff vibrations are the harmonic ones above 1300 cm⁻¹, of the atoms around the reacting bonds alone. Bader's charges are left out where their basins were doubtful, and on a slab with covalent bonds between like atoms, where their signs can mislead. Löwdin's are on another scale, and are too positive by the electrons that their orbitals miss, as their mean shows. A slab's gap and edges are those of the whole thin slab at its k-points, surface states and underside included, so they aren't the material's own. Those points omit Γ, so they can overstate even the slab's gap, and serve only to compare states. Where a molecule has no bound empty level, its LUMO is a state of its box. The dipole is the whole cell's, and is positive where its positive end is on top.", "in_order": [{"state": "the surface before the step", "is": "a minimum", "energy_eV": 0.0, "lengths_Å": {"Cl146–H145": 3.7, "Si12–H145": 1.49, "Si12–Cl146": 3.74, "Ge11–Cl146": 2.2}, "stiff_vibrations_per_cm": [2174], "bonded_neighbours_Å": {"Ge11": "Cl146 2.20, Si12 2.46, Ge23 2.47, Ge27 2.47", "Si12": "H145 1.49, Ge24 2.41, Ge28 2.41, Ge11 2.46", "H145": "Si12 1.49", "Cl146": "Ge11 2.20"}, "loewdin_charges_e": {"Ge11": 0.28, "Si12": 0.23, "H145": -0.04, "Cl146": -0.27, "mean of all atoms": 0.03}, "gap_eV": {"r²SCAN+rVV10": 0.76, "HSE06-D3(BJ)": 1.11}, "band_edges_from_the_vacuum_eV": {"r²SCAN+rVV10": {"highest_filled": -5.27, "lowest_empty": -4.51}, "HSE06-D3(BJ)": {"highest_filled": -5.37, "lowest_empty": -4.26}}, "dipole_e_Å": -0.29}, {"state": "the path's start", "is": "a minimum", "energy_eV": 0.0, "lengths_Å": {"Cl146–H145": 3.7, "Si12–H145": 1.49, "Si12–Cl146": 3.74, "Ge11–Cl146": 2.2}}, {"state": "saddle 1", "is": "a saddle", "energy_eV": 1.38, "lengths_Å": {"Cl146–H145": 2.7, "Si12–H145": 1.48, "Si12–Cl146": 2.3, "Ge11–Cl146": 3.02}, "angles_deg": {"Si12–H145–Cl146": 58, "Ge11–Cl146–H145": 80}, "imaginary_wavenumber_per_cm": 40, "stiff_vibrations_per_cm": [2171], "bonded_neighbours_Å": {"Ge11": "Ge27 2.44, Ge23 2.45, Si12 2.44", "Si12": "H145 1.48, Cl146 2.30, Ge24 2.41, Ge11 2.44, Ge28 2.58", "H145": "Si12 1.48", "Cl146": "Si12 2.30"}, "loewdin_charges_e": {"Ge11": 0.21, "Si12": 0.42, "H145": -0.05, "Cl146": -0.34, "mean of all atoms": 0.03}, "gap_eV": {"r²SCAN+rVV10": 0.73, "HSE06-D3(BJ)": 1.08}, "dipole_e_Å": -0.3}, {"state": "intermediate 1", "is": "a minimum", "energy_eV": 1.38, "lengths_Å": {"Cl146–H145": 2.7, "Si12–H145": 1.48, "Si12–Cl146": 2.24, "Ge11–Cl146": 3.27}}, {"state": "intermediate 2", "is": "a minimum", "energy_eV": 0.15, "lengths_Å": {"Cl146–H145": 4.07, "Si12–H145": 1.49, "Si12–Cl146": 4.54, "Ge11–Cl146": 5.7}, "stiff_vibrations_per_cm": [2170], "bonded_neighbours_Å": {"Ge11": "Ge23 2.42, Ge27 2.43, Si12 2.45", "Si12": "H145 1.49, Ge28 2.40, Ge24 2.40, Ge11 2.45", "H145": "Si12 1.49", "Cl146": "Ge8 2.21"}, "loewdin_charges_e": {"Ge11": 0.17, "Si12": 0.23, "H145": -0.03, "Cl146": -0.29, "mean of all atoms": 0.03}, "gap_eV": {"r²SCAN+rVV10": 0.73, "HSE06-D3(BJ)": 1.06}, "dipole_e_Å": -0.32, "other_bonds_since_the_reactants": "Ge8–Cl146 formed"}, {"state": "saddle 2", "is": "a saddle", "energy_eV": 2.11, "lengths_Å": {"Cl146–H145": 1.29, "Si12–H145": 3.89, "Si12–Cl146": 4.52, "Ge11–Cl146": 5.83}, "angles_deg": {"Si12–H145–Cl146": 111, "Ge11–Cl146–H145": 76}, "imaginary_wavenumber_per_cm": 183, "stiff_vibrations_per_cm": [2897], "bonded_neighbours_Å": {"Ge11": "Si12 2.41, Ge23 2.45, Ge27 2.45", "Si12": "Ge11 2.41, Ge28 2.44, Ge24 2.44", "H145": "Cl146 1.29", "Cl146": "H145 1.29"}, "loewdin_charges_e": {"Ge11": 0.17, "Si12": -0.09, "H145": 0.28, "Cl146": -0.06, "mean of all atoms": 0.03}, "gap_eV": {"r²SCAN+rVV10": 0.71, "HSE06-D3(BJ)": 1.07}, "dipole_e_Å": -0.01}, {"state": "the path's end", "is": "a minimum", "energy_eV": 2.06, "lengths_Å": {"Cl146–H145": 1.3, "Si12–H145": 4.95, "Si12–Cl146": 4.63, "Ge11–Cl146": 6.06}, "stiff_vibrations_per_cm": [2626], "bonded_neighbours_Å": {"Ge11": "Si12 2.40, Ge23 2.45, Ge27 2.45", "Si12": "Ge11 2.40, Ge28 2.44, Ge24 2.44", "H145": "Cl146 1.30", "Cl146": "H145 1.30"}, "loewdin_charges_e": {"Ge11": 0.17, "Si12": -0.07, "H145": 0.26, "Cl146": -0.09, "mean of all atoms": 0.03}, "gap_eV": {"r²SCAN+rVV10": 0.69, "HSE06-D3(BJ)": 1.04}, "dipole_e_Å": -0.1}, {"state": "the surface after the step", "is": "a minimum", "bonded_neighbours_Å": {"Ge11": "Si12 2.46, Ge23 2.53, Ge27 2.53", "Si12": "Ge28 2.38, Ge24 2.38, Ge11 2.46"}, "loewdin_charges_e": {"Ge11": -0.12, "Si12": 0.27, "mean of all atoms": 0.03}, "gap_eV": {"r²SCAN+rVV10": 0.7, "HSE06-D3(BJ)": 1.05}, "band_edges_from_the_vacuum_eV": {"r²SCAN+rVV10": {"highest_filled": -5.14, "lowest_empty": -4.44}, "HSE06-D3(BJ)": {"highest_filled": -5.23, "lowest_empty": -4.18}}, "dipole_e_Å": -0.11}, {"state": "the leaving gas", "is": "a molecule of HCl", "lengths_Å": {"Cl146–H145": 1.28}, "stiff_vibrations_per_cm": [2973], "bonded_neighbours_Å": {"H145": "Cl146 1.28", "Cl146": "H145 1.28"}, "loewdin_charges_e": {"H145": 0.28, "Cl146": -0.19, "mean of all atoms": 0.05}, "homo_lumo_gap_eV": {"r²SCAN+rVV10": 7.77, "HSE06-D3(BJ)": 8.29}}]}, "structures": {"about": "Positions in Å of the reacting groups and the atoms that hold them, with the vacuum along +z. The slab is periodic in its plane, so two bonded atoms may be printed a cell apart. The minima and saddles are r²SCAN+rVV10's.", "the path's start": "Ge11 8.73 8.00 15.21; Si12 11.19 8.00 15.28; Ge23 8.11 5.88 14.11; Ge24 11.90 6.05 14.07; Ge27 8.11 10.12 14.11; Ge28 11.90 9.96 14.07; H145 11.69 8.00 16.68; Cl146 8.05 8.00 17.30", "saddle 1": "Ge11 8.86 8.05 14.94; Si12 11.20 7.78 15.59; Ge23 8.10 5.87 14.10; Ge24 11.94 6.01 14.12; Ge27 8.04 10.21 14.15; Ge28 11.93 9.79 14.13; H145 12.13 8.27 16.63; Cl146 10.15 6.53 17.21", "saddle 2": "Ge11 9.03 8.00 14.87; Si12 11.33 7.99 15.57; Ge23 8.11 5.85 14.14; Ge24 11.89 6.13 14.08; Ge27 8.10 10.14 14.14; Ge28 11.91 9.87 14.12; H145 13.23 4.97 17.14; Cl146 12.41 4.06 17.54", "the path's end": "Ge11 9.03 8.00 14.87; Si12 11.33 7.99 15.56; Ge23 8.12 5.84 14.15; Ge24 11.90 6.13 14.08; Ge27 8.10 10.14 14.14; Ge28 11.91 9.87 14.12; H145 14.02 4.02 16.78; Cl146 12.85 4.00 17.35"}, "notes_on_the_results": {"doubts": ["At saddle 2 none of the step's own bonds is clearly forming or breaking: each is either well beyond a bond's length or little changed by the unstable mode, in which H145 moves most. So it's either a very loose saddle or that of another motion on the way, such as a group's turning. Values that rest on it are this path's, and a better path may lie lower."]}, "run_times": ["relaxations with the learned potential PET-MAD and D3(BJ) (146 atoms): 21 s on 8 vCPUs (AMD EPYC).", "r²SCAN+rVV10 relaxation in our DFT code, with the learned potential PET-MAD choosing the steps, 6 runs (144 to 146 atoms): 101 to 441 s each on 16 vCPUs (AMD EPYC, Intel Xeon, Intel Xeon 6975P-C).", "r²SCAN+rVV10 single point in our DFT code, with a search for lower electronic states, 13 runs (144 to 146 atoms): 257 to 993 s each on 16 vCPUs (AMD EPYC, AMD EPYC 9755, Intel Xeon, Intel Xeon Platinum 8375C).", "search for the step's paths with the learned potential PET-MAD and D3(BJ) (146 atoms): 5,767 s on 16 vCPUs (AMD EPYC).", "r²SCAN+rVV10 search for saddles and their ends in our DFT code, with the learned potential PET-MAD choosing the steps (146 atoms): 6,266 s on 16 vCPUs (AMD EPYC).", "r²SCAN+rVV10 relaxation of a molecule in our DFT code, with the learned potential PET-MAD choosing the steps (2 atoms): 22 s on 8 vCPUs (Intel Xeon).", "r²SCAN+rVV10 single point of a molecule in our DFT code, with a search for lower electronic states (2 atoms): 22 s on 8 vCPUs (Intel Xeon).", "rev-vdW-DF2 single point of a molecule in our DFT code, with a search for lower electronic states (2 atoms): 14 s on 8 vCPUs (Intel Xeon).", "RPBE single point of a molecule in our DFT code, with a search for lower electronic states (2 atoms): 8 s on 8 vCPUs (Intel Xeon).", "HSE06-D3(BJ) single point of a molecule in our DFT code, with a search for lower electronic states (2 atoms): 13 s on 8 vCPUs (Intel Xeon).", "rev-vdW-DF2 single point in our DFT code, with a search for lower electronic states, 2 runs (146 atoms): 217 to 238 s each on 16 vCPUs (AMD EPYC).", "RPBE single point in our DFT code, with a search for lower electronic states, 2 runs (146 atoms): 160 to 192 s each on 16 vCPUs (AMD EPYC, Intel Xeon).", "a run of our DFT code that needed more memory, 3 runs (144 to 146 atoms): 496 to 1,345 s each on 16 vCPUs (AMD EPYC, Intel Xeon).", "HSE06-D3(BJ) single point in our DFT code, with a search for lower electronic states, 2 runs (146 atoms): 1,626 to 1,798 s each on 32 vCPUs (AMD EPYC 9755).", "rev-vdW-DF2 single points on 4 structures in our DFT code, with a search for lower electronic states (146 atoms): 923 s on 16 vCPUs (AMD EPYC).", "RPBE single points on 4 structures in our DFT code, with a search for lower electronic states (146 atoms): 1,287 s on 16 vCPUs (Intel Xeon).", "HSE06-D3(BJ) single points on 4 structures in our DFT code, with a search for lower electronic states (146 atoms): 3,828 s on 32 vCPUs (Intel Xeon).", "r²SCAN+rVV10 force constants by finite differences in our DFT code, 6 runs (144 to 146 atoms): 1,284 to 2,139 s each on 16 vCPUs (AMD EPYC, Intel Xeon).", "r²SCAN+rVV10 force constants by finite differences in our DFT code (2 atoms): 31 s on 8 vCPUs (Intel Xeon)."]}